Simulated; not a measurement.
{"formula": "Pu(NO2)3", "space_group": "R3m", "property": "relaxed structure and formation energy", "method": {"name": "r²SCAN+U (U = 1 eV on Pu)", "program": "dft", "known_error": "On 18 oxides and halides of Np and Pu in our tests, each left out of the fit of its elements' energies, it missed measured formation enthalpies by 0.04 eV per atom on average, but, partly against estimated enthalpies, it put some halides 0.05 to 0.27 too low."}, "notes": ["A learned potential took the relaxation's first steps, and DFT finished it. No distortion of lower symmetry was looked for, except any that an order of spins or orbitals brings, so the crystal may be unstable against one.", "The values with spin–orbit coupling rest on a further run, with no atom moved and the spins started along c. All the others leave it out.", "The hull is built from a list of measured and predicted phases of these elements, in the same method. Most of those were relaxed by a learned potential and then loosely by DFT, which in a few left the potential's cell as it was.", "The energies of the metals with a U, and of O₂, F₂ and Cl₂, each have a shift that is fitted to measured formation enthalpies.", "The density takes Pu's mass number as 244.", "A label such as O1 counts that element's sites, in the structure's order.", "The formation energy is relative to Pu's fitted energy, N₂ molecules and O₂'s fitted energy.", "Our list of phases has no other structure of this formula, so none was compared.", "The moments on plutonium are the spins alone, without the orbital moment, which opposes the spin and is usually as large or larger. The real moments on plutonium, and their order, may be quite different, or they may vanish. With five 5f electrons plutonium's real moment is about 1 μB at most, and with six it is zero, so a larger spin here doesn't mean a larger real moment.", "Plutonium has no stable isotope, so this crystal is radioactive.", "Its gap is called direct or indirect in the zone of the magnetic cell, which is twice as large as the crystal's primitive cell and folds its bands.", "The formation energy isn't corrected for spin–orbit coupling.", "In our tests on NpO₂ and PuO₂, the gap in r²SCAN+U was 0.9 to 1.4 eV too narrow (against the measured gaps in McCleskey et al., J. Appl. Phys. 113, 013515, 2013).", "With spin–orbit coupling a gap in r²SCAN+U is usually too narrow, so it needn't be nearer the real one than the gap without.", "r²SCAN+U can choose the wrong magnetic order, or give one to a crystal that really has none."], "caution": "Some of these results are doubtful; see the notes after them.", "values": {"formation_energy_eV_per_atom": -1.022, "energy_above_hull_meV_per_atom": 227, "band_gap_eV": 1.59, "gap_is_direct": false, "least_direct_gap_eV": 1.66, "density_g_per_cm3": 5.03, "volume_Å3_per_atom": 12.61, "magnetic_order": "antiferromagnetic", "kind_of_order_is_decided_in_this_method": true, "net_moment_μB_per_formula_unit": 0.0, "band_gap_with_spin_orbit_eV": 1.44, "dimensions_of_bonding": 3, "is_polar": true, "nearest_neighbours_Å": {"N–O": 1.24, "Pu–O": 2.48}, "neighbours": {"Pu": "9 O (3 at 2.48, 3 at 2.56 and 3 at 2.59 Å)", "N": "2 O at 1.24 and 1.27 Å (113° apart)", "O1": "1 N at 1.27 Å and 2 Pu at 2.56 and 2.59 Å", "O2": "1 N at 1.24 Å and 1 Pu at 2.48 Å"}, "lowest_mixture_of_other_formulas": [{"formula": "N2O4", "space_group": "Im-3", "share_of_atoms": 0.6, "formation_energy_eV_per_atom": -0.275, "structure_is_from": "the Materials Project"}, {"formula": "PuO2", "space_group": "Fm-3m", "share_of_atoms": 0.3, "formation_energy_eV_per_atom": -3.613, "structure_is_from": "the Materials Project"}, {"formula": "N2", "share_of_atoms": 0.1}], "energy_above_that_mixture_meV_per_atom": 227}, "structure": {"cell": {"a": 10.197, "c": 4.202}, "sites": [["Pu", "3a", 0, 0, 0], ["N", "9b", 0.155, 0.845, 0.445], ["O", "9b", 0.0842, 0.9158, 0.4957], ["O", "9b", 0.1932, 0.8068, 0.6938]], "relaxed_in": "r²SCAN+U (U = 1 eV on Pu)", "before_relaxation": {"source": "a calculated one from the Open Quantum Materials Database", "space_group": "R3m", "cell": {"a": 10.207, "c": 4.085}, "sites": [["Pu", "3a", 0, 0, 0], ["N", "9b", 0.1555, 0.8445, 0.4436], ["O", "9b", 0.0838, 0.9162, 0.497], ["O", "9b", 0.1934, 0.8066, 0.7034]]}}, "notes_on_the_results": {"notes": ["Through its 9 O, Pu shares faces with 2 Pu. That count leaves out N.", "An order of the f orbitals shifts atoms by up to 0.07 Å, which is averaged out in the structure that is given. Before that averaging, Pu has 9 O at 2.46 to 2.61 Å.", "Occupations of the f shells' natural orbitals, out of 1 for each spin, with U = 1 eV on Pu: Pu, majority 0.99 × 3, 0.98 × 2, 0.05, 0.04 and minority 0.03 × 2, 0.02 × 3, 0.01 × 2. These 5f orbitals are found without spin–orbit coupling, which would mix them, so the real states are combinations of them.", "The electrons with a U may settle in several states, and this is the lowest that a search found in this cell. The orbitals with a U have less symmetry than the starting structure, and the atoms were free to follow."]}, "run_times": {"relaxation_and_ground_state": ["The learned potential PET-OMat, first guess at the structure, which DFT may not use (10 atoms): 7 s on 4 vCPUs (Intel Xeon).", "r²SCAN+U single point, 18 runs (spin-polarised): from 25 s (20 atoms, 24 k-points, light settings) to 4.2 min (10 atoms, 112 k-points) on 4 vCPUs (Intel Xeon), summing to 22 min.", "r²SCAN+U single point, 3 runs (20 atoms, spin-polarised): from 25 s (48 k-points, light settings) to 42 s (162 k-points) on 16 vCPUs, summing to 92 s.", "r²SCAN+U search for the lowest filling of the orbitals, 3 runs (spin-polarised, light settings): from 29 s (20 atoms, 12 k-points) to 93 s (10 atoms, 28 k-points) on 4 vCPUs (Intel Xeon), summing to 3.0 min.", "r²SCAN+U relaxation (10 atoms, 112 k-points, spin-polarised, 8 steps): 5.2 min on 4 vCPUs (Intel Xeon).", "r²SCAN+U relaxation, 3 runs (10 atoms, spin-polarised): from 57 s (80 k-points, 10 steps) to 3.1 min (80 k-points, 16 steps) on 16 vCPUs (Intel Xeon), summing to 5.2 min.", "r²SCAN+U single point with band energies, 3 runs (20 atoms, spin-polarised): from 19 s (24 k-points, bands at 15 k-points) to 92 s (162 k-points, bands at 109 k-points) on 16 vCPUs, summing to 2.5 min.", "r²SCAN+U+SOC single point with band energies, 2 runs (20 atoms, 24 k-points): 2.0 min (bands at 15 k-points) and 31 min (with a search for the band edges over many further k-points) on 16 vCPUs (Intel Xeon).", "Together these used 13 vCPU-hours."]}}